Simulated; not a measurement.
{"formula": "MgZrN2", "space_group": "I4_1/amd", "property": "point defect", "of": {"defect": "interstitial Zr"}, "method": {"name": "DD-RSH-CAM supercell at one k-point, with the atoms held where r²SCAN left them after a search in PBEsol, and corrected for its size", "program": "VASP 6.6.1, with our DFT code for the band gap and the permittivities, and pydefect 0.10.1 for the correction", "known_error": "This sort of defect wasn't checked systematically, but donors' levels deeper than 0.1 eV were 0.4 eV from measured ones on average, and anion vacancies' 0.2 eV."}, "notes": ["Charges from +4 to +2 were calculated, in a supercell of 80 atoms whose images lie 10.0 Å apart. There, at one mean-value k-point, away from Γ, VASP relaxed four defect structures with PBEsol, and then, with r²SCAN, the best at each charge that the defect held. A relaxation stops, often at its first step in the second functional, once it is predicted to gain under 4 meV more in the first or 8 meV in the second, and that gain is counted. One that runs out of steps may have up to 50 meV left. The size correction (after Kumagai and Oba) uses a static permittivity of 42 to 56 by axis.", "Only its likeliest places were calculated, so a lower one may have been missed. Only the nearest neighbours are listed, so longer bonds may be left out.", "A shallow level's depth isn't the hybrid's own, since the model takes its mass and permittivity from the study in r²SCAN."], "caution": "Some of these results are doubtful; see the notes after them.", "values": {"host_band_gap_eV": 1.75, "stable_charges": [4, 3, 2, 1, 0], "further_charges_may_be_stable": true, "transition_levels": [{"charges": "+4/+3", "above_valence_band_eV": 1.72, "below_conduction_band_eV": 0.03, "kind": "shallow donor"}, {"charges": "+3/+2", "above_valence_band_eV": 1.74, "below_conduction_band_eV": 0.01, "kind": "shallow donor"}, {"charges": "+2/+1", "above_valence_band_eV": 1.75, "below_conduction_band_eV": 0.0, "kind": "shallow donor"}, {"charges": "+1/0", "above_valence_band_eV": 1.75, "below_conduction_band_eV": 0.0, "kind": "shallow donor"}]}, "structure": {"origin_choice": 2, "cell": {"a": 4.457, "c": 9.209}, "sites": [["Mg", "4a", 0, 0.75, 0.125], ["Zr", "4b", 0, 0.25, 0.375], ["N", "8e", 0, 0.25, 0.1347]], "relaxed_in": "r²SCAN", "starting_structure": "a calculated one from the Materials Project"}, "ground_state": {"method": "r²SCAN", "program": "our DFT code", "energy_above_hull_meV_per_atom": 0, "magnetic_order": "none"}, "notes_on_the_results": {"notes": ["VASP then ran DD-RSH-CAM on three of the defect's structures and on the perfect cell, with the atoms held. Those are the states that were stable in r²SCAN or might become so, with any other spin that lay lowest in PBEsol but that neither of the two could hold, and the hybrid hasn't tested any other charge. The valence-band top is the perfect cell's highest level, moved by r²SCAN's step from its k-point to the true top, and the gap of 1.7 eV is DD-RSH-CAM's by our DFT code. DD-RSH-CAM's share of exact exchange falls from 100% at short range to 12% at long range, which is the inverse of the crystal's electronic permittivity, and is half way between at 0.3 Å. Where a band edge is made of d levels whose shell isn't full, DD-RSH-CAM's gap can be far too wide: by 1 to 3 eV in the monoxides from MnO to NiO (Liu et al., 2020, J. Phys.: Condens. Matter 32, 015502). In our tests it is 0.7 eV too wide in TiO₂, whose shell is empty, and in LiCoO₂, whose cobalt has no moment, it is 6.5 eV where HSE06 gives 4.2.", "As the Fermi level rises through the gap, the defect's charge goes from +4 to +3, then +2, then +1, then 0. (+4/+3) is shallow: no deeper state of its electron was found, and a hydrogen-like model with a calculated band mass of 0.29 free-electron masses binds it by roughly 0.025 eV. (+3/+2) is shallow: no deeper state of its electron was found, and a hydrogen-like model with a calculated band mass of 0.29 free-electron masses binds it by roughly 0.014 eV. (+2/+1) is shallow: no supercell had that charge, and a hydrogen-like model with a calculated band mass of 0.29 free-electron masses binds it by under 0.01 eV. (+1/0) is shallow: no supercell had that charge, and a hydrogen-like model with a calculated band mass of 0.29 free-electron masses binds it by under 0.01 eV. No negative state was found to be stable in the gap.", "Counting from the valence-band top, the study from r²SCAN's energies, in HSE06's gap of 1.6 eV, has (+4/+3) shallow, about 0.025 eV from the conduction-band bottom by a hydrogen-like model; (+3/+2) shallow, about 0.014 eV from the conduction-band bottom by a hydrogen-like model; (+2/+1) shallow, under 0.01 eV from the conduction-band bottom by a hydrogen-like model; (+1/0) shallow, under 0.01 eV from the conduction-band bottom by a hydrogen-like model.", "At a charge of +4, it has 4 N at 2.01 to 2.05 Å and 2 Mg at 2.41 Å, and 2 Mg atoms have moved 0.7 Å away from it.", "Where Zr has a partly filled d or f shell, its levels are less sure, since its structures and spins come from semilocal functionals, and a hybrid too can misplace such a shell. No run was made at a charge of +1 and 0, so a deeper state there isn't ruled out. No run was made at a negative charge, since the search stops where PBEsol shows no level of the defect's own for more electrons, so such a state isn't ruled out.", "The remaining notes are on the crystal's structure and ground state.", "At its size, the gap in r²SCAN is typically 20 to 40% too narrow, by our tests, and can be under half the real one."]}, "run_times": {"this_property": ["Our DFT code, r²SCAN DFPT permittivity and Born charges with their ground state (8 atoms, 245 k-points, 980-point k-mesh for the density and further k-points of its own for the field's response): 16 s on 16 vCPUs (AMD EPYC).", "Our DFT code, RPA@r²SCAN dielectric matrix at one q-point with its ground state (8 atoms, 9 k-points, 821 empty bands, 150 eV screening cutoff): 11 s on 4 vCPUs (AMD EPYC).", "Our DFT code, DD-RSH-CAM single point (8 atoms, 147 k-points): 6.7 min on 16 vCPUs (AMD EPYC).", "Our DFT code, r²SCAN single point (8 atoms, 5×5×5 k-mesh): 2 s on 4 vCPUs (AMD EPYC 9R45).", "Our DFT code, HSE06 single point (8 atoms, 147 k-points): 9.7 min on 16 vCPUs (Intel Xeon).", "Our DFT code, r²SCAN single point with band energies (8 atoms, 245 k-points, bands at 4 k-points): 4 s on 4 vCPUs (Intel Xeon 6975P-C).", "Our DFT code, r²SCAN DFPT Γ-point phonons, permittivity and Born charges with their ground state (8 atoms, 245 k-points, 980-point k-mesh for the density and further k-points of its own for the field's response): 32 s on 16 vCPUs (Intel Xeon).", "pydefect, finite-size charge corrections, 11 runs: 2 to 6 s each on 4 vCPUs, summing to 32 s.", "Its runs, timed or not, include those on the perfect crystal, and the semilocal search for the defect's structures."]}}